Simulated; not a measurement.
{"formula": "Ca2I3Br", "space_group": "P-3m1", "property": "spin–orbit splittings at the band edges", "method": {"name": "r²SCAN with spin–orbit coupling", "program": "dft", "known_error": "In our tests on 11 semiconductors with no atom heavier than tellurium, r²SCAN's split-off energies were typically 5% under the measured ones (in Carrier and Wei, arXiv:cond-mat/0403409), while its gaps are usually too narrow, and its spin splittings have had only one test against measurement (Sakano et al., arXiv:1205.3005)."}, "notes": ["The bands, and so the gap, were made self-consistent with spin–orbit coupling, with no atom moved.", "The crystal has an inversion, which with time reversal keeps every level twofold, so no band's spins are split.", "The remaining notes are on the crystal's structure and ground state.", "The gap of a halide in r²SCAN+rVV10 is typically 25 to 35% too narrow, by our tests.", "With spin–orbit coupling a gap in r²SCAN+rVV10 is usually too narrow, so it needn't be nearer the real one than the gap without."], "values": {"r²SCAN_gap_without_the_coupling_eV": 4.17, "r²SCAN_gap_with_the_coupling_eV": 3.9, "valence_top_at": "Γ", "conduction_bottom_at": "Γ", "valence_spin_splitting_meV": 0, "valence_spin_splitting_coefficient_α_eV_Å": 0, "conduction_spin_splitting_meV": 0, "conduction_spin_splitting_coefficient_α_eV_Å": 0}, "structure": {"cell": {"a": 8.8, "c": 6.911}, "sites": [["Ca", "1a", 0, 0, 0], ["Ca", "3e", 0.5, 0, 0], ["I", "6i", 0.1666, 0.8334, 0.2616], ["Br", "2d", "1/3", "2/3", 0.7886]], "relaxed_in": "r²SCAN+rVV10", "starting_structure": "a calculated one from the Alexandria database"}, "ground_state": {"method": "r²SCAN+rVV10", "program": "dft", "energy_above_hull_meV_per_atom": 7, "magnetic_order": "none"}, "notes_on_the_results": {"notes": ["Without the coupling, the valence edge at Γ has three levels within 181 meV. With it, the second pair of levels there lies 134 meV lower than the first, and the third 729 meV lower. The closest fit to one threefold level has a split-off energy of 647 meV. That doesn't count as a value, since without the coupling another level lies 533 meV lower, and the coupling here may be strong enough to mingle the two.", "Without the coupling, the conduction edge at Γ has three levels within 21 meV. With it, the second pair of levels there lies 2.1 meV higher than the first, and the third 22 meV higher. The closest fit to one threefold level has a split-off energy of 2.9 meV. That doesn't count as a value, since unrelated levels can fit so small an energy by chance."]}, "run_times": {"this_property": ["r²SCAN single point, 2 runs (12 atoms): 6 s (36 k-points) and 12 s (150 k-points) on 4 vCPUs (AMD EPYC).", "r²SCAN single point with band energies (12 atoms, 36 k-points, bands at 50 k-points): 6 s on 16 vCPUs (AMD EPYC).", "r²SCAN single point with band energies (12 atoms, 36 k-points, bands at 4 k-points): 7 s on 4 vCPUs (AMD EPYC).", "r²SCAN+SOC single point with band energies (12 atoms, 36 k-points, with a search for the band edges over many further k-points): 19 s on 16 vCPUs (Intel Xeon).", "Together these used 8.3 vCPU-minutes."]}}